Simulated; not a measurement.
{"formula": "Hf3Ti3In2", "space_group": "Immm", "property": "magnetocrystalline anisotropy and orbital moments", "method": {"name": "r²SCAN with spin–orbit coupling, in the projected form, by second variation, summed by tetrahedra, without the spins' canting", "program": "dft", "known_error": "On 20 ferromagnetic metals in our tests, given their measured structures and orders, it had the measured easy direction for 16 and the anisotropy constant within a factor of two for 10, but another order can reverse its sign. r²SCAN has no unique form for spins that can tilt. On 60 random magnets with small cells, in the DFT code but with smearing, older PAW data and coarser k-meshes, the spin–orbit part in its multicollinear form, which we trust less, differed from the projected form's by a median of 21%, and had the other sign for 6."}, "notes": ["With so heavy an element, second variation can be a third off a self-consistent result.", "The anisotropy is for 0 K, and includes the dipolar energy. We haven't tested the orbital moments against measurements."], "caution": "The crystal's structure or ground state is in some doubt; see the notes after the results.", "structure": {"cell": {"a": 4.158, "b": 4.339, "c": 18.001}, "sites": [["Hf", "2a", 0, 0, 0], ["Hf", "4j", 0.5, 0, 0.3783], ["Ti", "2c", 0.5, 0.5, 0], ["Ti", "4j", 0.5, 0, 0.1217], ["In", "4i", 0, 0, 0.2496]], "relaxed_in": "r²SCAN", "starting_structure": "a calculated one from the Alexandria database"}, "values": {"anisotropy_constant_MJ_per_m3": 0.11, "anisotropy_energy_meV_per_magnetic_atom": 0.037, "easy_axis": "[1 0 −0.14]", "hard_axis": "b", "direction_is_clear_of_the_k_point_error": true, "orbital_moments_μB": {"spins along [1 0 −0.14]": {"Ti1": -0.036, "Ti2": -0.032}, "spins along [1 0 0.37]": {"Ti1": -0.048, "Ti2": -0.047}}}, "ground_state": {"method": "r²SCAN", "program": "dft", "energy_above_hull_meV_per_atom": 62, "magnetic_order": "antiferromagnetic"}, "notes_on_the_results": {"notes": ["In the calculated order, spins are opposed in all of the Ti1–Ti2 pairs at 3.08 Å and in all of the Ti1–Ti1 pairs at 4.16 Å. An element's sites are numbered as they come in the structure. The real crystal's pattern can be another.", "Spin–orbit coupling is added to the collinear state by second variation. In r²SCAN the spin moments within atomic spheres are Ti1 ±0.78, Ti2 ±0.65 μB.", "The easiest direction is [1 0 −0.14]. Spins along [1 0 0.37] cost 0.0370 meV per magnetic atom more, and along b, the hardest, 0.0959. The barrier between the first two is K = 0.109 MJ/m³, to within about 0.029 from the k-points and how they are summed. The order has less symmetry than the crystal, and this is for the domain whose spins are reversed by the shortest step along [1 1 −1] and kept by that along [111].", "In meV per magnetic atom, the energy along [1 0 0.37] less that along [1 0 −0.14] is made of +0.0230 from spin–orbit coupling in second variation with smearing, +0.0134 from removing the smearing and +0.0006 from the dipolar fields between the atoms (without a sample's shape). Half the change in each element's spin–orbit energy is Hf +0.0147, Ti −0.0033, In +0.0059. That splits what two elements cause together equally between them, and would add up to the first part if second order were exact. The shares leave out what removing the smearing adds, so they are at best a rough guide to which element causes the anisotropy.", "Orbital moments are means over a site's atoms, projected on orthogonalised (Löwdin) atomic orbitals, in second variation, and positive where parallel to the atom's spin.", "The dipolar part is summed over the spin density of the run without spin–orbit coupling. It leaves out each atom's field on itself, taking an atom to be all the points that lie nearest to it. With touching spheres as the atoms, it would be +0.0007 meV per magnetic atom, in place of +0.0006.", "In its projected form, r²SCAN sees the spin density only along the direction that is being tested, so a tilt of the spins away from that direction has no exchange field. Symmetry lets the spins cant when they lie along some of these directions. The projected form leaves out the energy of that canting, which can exceed the whole anisotropy, and reverse its sign.", "The finest k-mesh has 1,080 points. The directions' energies are summed on it by tetrahedra, which have no smearing but converge more slowly with the k-mesh. The density, the spin and orbital moments and the elements' shares have a Gaussian smearing of 0.1 eV. The PAW data and the cutoff, of 396 eV, are the defaults of the DFT code.", "The remaining notes are on the crystal's structure and ground state.", "Only some starts reach its moments, and DFT often gives such a metal moments that the real one lacks, so this one's may not be real."]}, "run_times": {"this_property": ["r²SCAN single point (16 atoms, 135 k-points, spin-polarised): 49 s on 8 vCPUs (Intel Xeon).", "NumPy and SciPy, dipolar sum over the spin density: 8 s on 8 vCPUs (Intel Xeon).", "r²SCAN single point with force-theorem magnetic anisotropy, continued from the converged state (16 atoms, 135 k-points, 1,080-point k-mesh for the non-self-consistent bands, spin-polarised): 9.9 min on 8 vCPUs (Intel Xeon).", "Together these used 87 vCPU-minutes."]}}